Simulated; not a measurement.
{"formula": "RhPt5Zn6", "space_group": "P2/m", "property": "Bader charges", "method": {"name": "r²SCAN, with Bader's analysis of the density", "program": "our DFT code", "known_error": "In our tests on over 100 crystals, our DFT code's and VASP's mean charges of an element differed by 0.01 e in the median, and by about 0.3 e at most, in perchlorates, where our DFT code's match a calculation with all the electrons."}, "notes": ["Sites are numbered by element in the order of the structure's list, and are given only where an element's atoms differ by 0.05 e or more.", "A Bader charge is not an oxidation state: in a salt it's usually smaller, and in an alloy it also counts how the atoms share the space.", "Our own script averages the atoms' charges, and gives any maximum of the density on a bond between two like atoms of a non-metal or metalloid to those atoms.", "Electrons between the atoms, as in an electride, count as an atom's unless the density has a maximum there.", "The values leave out spin–orbit coupling."], "values": {"mean_charges_e": {"Rh": -0.4, "Pt": -0.69, "Zn": 0.64}, "charges_of_unlike_sites_e": {"Pt1": -0.74, "Pt2": -0.71, "Pt3": -0.65}, "mean_basin_volumes_Å3": {"Rh": 16.1, "Pt": 18.3, "Zn": 10.1}}, "structure": {"cell": {"a": 4.427, "b": 5.775, "c": 6.679, "beta": 100.59}, "sites": [["Rh", "1a", 0, 0, 0], ["Pt", "1b", 0, 0.5, 0], ["Pt", "2m", 0.335, 0, 0.6675], ["Pt", "2n", 0.3322, 0.5, 0.665], ["Zn", "2j", 0.5, 0.2468, 0], ["Zn", "4o", 0.1645, 0.2473, 0.3298]], "relaxed_in": "r²SCAN", "starting_structure": "a calculated one from the Alexandria database"}, "ground_state": {"method": "r²SCAN", "program": "our DFT code", "energy_above_hull_meV_per_atom": 14, "magnetic_order": "none"}, "run_times": {"this_property": ["Our DFT code, r²SCAN single point with Bader charges (12 atoms, 528 k-points): 19 s on 16 vCPUs (AMD EPYC)."]}}